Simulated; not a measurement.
{"material": "amorphous Sb₂₇Ge₁₄Te₅₉", "family": "selector and phase-change alloys", "design": {"base": "Te", "second": "Ge", "second_percent": 14, "third": "Sb", "third_percent": 27, "fourth": null, "fourth_percent": 0}, "nominal_atomic_percent": {"Ge": 14.0, "Sb": 27.0, "Te": 59.0}, "method": "A learned potential (a NEP) cooled 6 melts of about 100 atoms (starting temperature 1200 K) at 0.7 to 6.3 K/ps, under 0.3 GPa, and another, PET-MAD, annealed them. r²SCAN+rVV10 then relaxed each glass's atoms and volume at 0 K. The melts were cooled under a load, which was chosen to bring six trial glasses near their measured densities. So fast a quench leaves more disorder than a real glass has, and the composition may really crystallise or unmix. The cells were relaxed in r²SCAN+rVV10 at one k-point, without spin, first by VASP and then more tightly by our DFT code, which moved a cell's atoms by up to 0.46 Å. The density, the neighbours, the spectrum and HSE06's levels are our DFT code's, of the cells as it left them. The moduli, the formation energy and any dielectric constant are VASP's, of the cells as VASP had left them. A cell counts as relaxed if no force is over 0.15 eV/Å. A learned potential proposes how the ions follow a strain or a field, and directions in which it slides are pinned. That can leave one cell's modulus a fifth too high. The moduli are Voigt's averages, an upper bound. Neighbours are counted within 0.4 Å of the sum of their covalent radii but not across four-membered rings, and their means are over the atoms. The mean bond length averages each kind of bond's median. The formation energy is from the elements' crystals and molecules, whose runs had their own cutoff and k-meshes, with no correction. The electrons' responses are plain r²SCAN's. The spectrum is our DFT code's, of independent electrons on a 2×2×2 mesh, with the empty bands raised by HSE06's shift. Tauc's line is fitted where α is 100,000 to 400,000 per cm. The index is at 1550 nm, from that spectrum alone. The index leaves out the defects' absorption, below the Tauc gap or under 0.25 eV in r²SCAN. From that cut up to the foot of the range of Tauc's fit, or to 0.2 eV above the cut if that is higher, ε₂ is capped by a curve of Tauc's form, (1 − cut/E)², which is scaled to meet the spectrum there, so that ε₂ falls to zero with no step. That shape is a choice. The index's standard error holds the cut and the cap still. A nearly gapless cell's index can be a fifth from the others'. In plain r²SCAN the mean gap of the cells is 0.57 eV at Γ, but 0.43 eV on the spectrum's mesh, so a gap at Γ can overstate a cell's band gap.", "check_against_measurements": {"summary": "Against measurements on chalcogenide films and glasses, this method's mean error, and its root-mean-square error in a change, were: density 3% low and 4% (32 cases, and 1 with no value); Young's modulus 14% low and 20% (32 cases); index 7% high and 11% (18 cases); dielectric constant κ 4% high and 24% (8 cases, and 2 with no value); Tauc gap 22% low and 29% (27 cases). Over amorphous materials of all sorts, they were 1% high and 2% for 50 bond lengths, and 1% high and 13% for 53 coordination numbers. Between like materials the Tauc gap did no better than predicting no change. There were too few cases to judge dielectric constant κ. No formation energy or thermal conductivity was compared. The check didn't have the cap on the spectrum, or our DFT code's relaxation, spectra and levels, so the errors with those are untested.", "properties": {"density": {"bar": "met", "least_change_taken_as_resolved": "10%"}, "Young's modulus": {"bar": "missed, with an error in a change of 20%, against a bar of 13% and 44% for predicting no change", "least_change_taken_as_resolved": "22%"}, "refractive index": {"bar": "missed, with an error in a change of 11%, against a bar of 3.5% and 22% for predicting no change", "least_change_taken_as_resolved": "13%"}, "mean bond length": {"bar": "missed, with an error in a change of 2.7% among films, against a bar of 2% and 22% for predicting no change", "least_change_taken_as_resolved": "4%"}, "mean coordination number": {"bar": "missed, with an error in a change of 13% (15% among films), against a bar of 10% and 69% for predicting no change", "least_change_taken_as_resolved": "17%"}}, "failed": {"Tauc gap, between like materials": "an error in a change of 29%, against a bar of 9% and 24% for predicting no change"}}, "density_g_per_cm3": {"mean": 5.709, "standard_error": 0.022, "cells": 6}, "youngs_modulus_gpa": null, "refractive_index": {"mean": 4.824, "standard_error": 0.102, "cells": 6}, "tauc_gap_ev": {"mean": 0.668, "standard_error": 0.02, "cells": 6}, "mean_coordination": {"mean": 2.703, "standard_error": 0.032, "cells": 6}, "mean_bond_length_angstrom": {"mean": 2.832, "standard_error": 0.012, "cells": 6}, "formation_energy_ev_per_atom": {"mean": 0.016, "standard_error": 0.002, "cells": 6}, "reuss_lower_bound_on_youngs_modulus_gpa": null, "neighbours": {"Ge": {"Ge": {"number": 0.167, "median_distance_angstrom": 2.535}, "Sb": {"number": 0.107, "median_distance_angstrom": 2.728}, "Te": {"number": 3.048, "median_distance_angstrom": 2.72}}, "Sb": {"Ge": {"number": 0.056, "median_distance_angstrom": 2.728}, "Sb": {"number": 0.136, "median_distance_angstrom": 2.927}, "Te": {"number": 3.111, "median_distance_angstrom": 2.894}}, "Te": {"Ge": {"number": 0.723, "median_distance_angstrom": 2.72}, "Sb": {"number": 1.424, "median_distance_angstrom": 2.894}, "Te": {"number": 0.136, "median_distance_angstrom": 2.801}}}, "spectrum": {"note": "Near and below the gap it includes the defect states that so fast a quench leaves. There one cell's transition can dominate, and so coarse a mesh can exaggerate it.", "photon_energy_ev": [0.2, 0.7, 1.2, 1.7, 2.2, 2.7, 3.2, 3.7], "epsilon_2": [0.0, 1.437, 9.779, 17.44, 21.6, 21.262, 18.186, 14.678]}, "each_cells_hse06_gap_between_levels_at_gamma_ev": [0.819, 0.756, 0.9, 0.784, 0.753, 0.868], "hse06_shift_of_the_spectrum_ev": 0.269, "each_cells_refractive_index": [4.832, 5.133, 4.398, 5.002, 4.703, 4.845], "notes_on_the_results": {"why_null": "Values of youngs_modulus_gpa and reuss_lower_bound_on_youngs_modulus_gpa that aren't known to be sound are left out.", "remarks": ["5 of the 6 melts showed Bragg peaks at first, and ended amorphous only when cooled again, faster.", "Cell 1 gave no response to a field. As VASP had left it, its gap in r²SCAN is under 0.25 eV, which is too narrow for a finite field.", "Cell 2 gave no response to a field. The electrons didn't reach self-consistency.", "Cell 3 gave no response to a field. The electrons didn't reach self-consistency.", "Cell 4 gave no response to a field. As VASP had left it, its electrons didn't converge along every axis, and its response is left out.", "HSE06's highest filled and lowest empty levels at Γ may be a defect's.", "HSE06's shift is how much further apart it puts the six levels on each side of the gap, on average, than r²SCAN does.", "Tauc's line is fitted to the cells' mean r²SCAN spectrum of independent electrons, raised by HSE06's shift, where α is 100,000 to 400,000 cm⁻¹.", "The cells that have a spectrum have a mean density of 5.709 g/cm³.", "These cells' mean spectrum absorbs at the index's wavelength (α is about 20,000 cm⁻¹, before any cap), so that figure is the real part.", "The index depends on the place and the shape of its cut. With a linear ramp from 0.2 eV below the cut to 0.2 eV above it, in place of the cap, it would be 4.863."]}, "run_times": ["melt and quench on a learned NEP in LAMMPS, and an anneal on PET-MAD-S 1.6, 6 runs (98 to 102 atoms): 816 to 1,701 s each on 4 vCPUs (AMD EPYC, Intel Xeon).", "r²SCAN+rVV10 relaxation in our DFT code, 6 runs (98 to 102 atoms): 78 to 324 s each on 8 vCPUs (AMD EPYC, Intel Xeon).", "r²SCAN optical spectrum and HSE06 levels in our DFT code, 6 runs (98 to 102 atoms): 122 to 218 s each on 16 vCPUs (AMD EPYC, Intel Xeon)."]}